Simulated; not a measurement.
{"formula": "Tl2CdNiF6", "space_group": "Fm-3m", "property": "relaxed structure and formation energy", "method": {"name": "r²SCAN+U (U = 2.4 eV on Ni)", "program": "our DFT code", "known_error": "On oxides and halides with a U in our tests, it missed measured formation enthalpies by 0.03 eV per atom and volumes by 1% on average. Its competing phases and elements may have used any of our builds. Put on one zero, their energies agreed within 0.13 meV per atom in nine of ten, but about one magnetic run in fifty ended in another state."}, "notes": ["A learned potential took the relaxation's first steps, and DFT finished it. No distortion of lower symmetry was looked for, except any that an order of spins or orbitals brings, so the crystal may be unstable against one.", "The values with spin–orbit coupling rest on a further run, with no atom moved and the spins started along c. All the others leave it out. In our tests on six compounds, our DFT code and VASP differed by 0.01 eV per atom on average in the coupling's effect on the formation energy.", "The hull is built from a list of measured and predicted phases of these elements, in the same method. Most of those were relaxed by a learned potential and then loosely by DFT, which in a few left the potential's cell as it was.", "The energies of the metals with a U, and of O₂, F₂ and Cl₂, each have a shift that is fitted to measured formation enthalpies.", "In our tests on fluorides of Cr and Co, the method favoured the metal's higher valence by about 0.2 eV per metal atom, which bears on the energy above the hull.", "The formation energy is relative to hcp Tl, hcp Cd, Ni's fitted energy and F₂'s fitted energy.", "Our list of phases has no other structure of this formula, so none was compared.", "Its gap is called direct or indirect in the zone of the magnetic cell, which is twice as large as the crystal's primitive cell and folds its bands.", "In our tests on five chlorides and bromides, the gap in r²SCAN with a U was up to 1.5 eV too narrow. We have tested no fluoride, whose gap may be several eV too narrow.", "With spin–orbit coupling a gap in r²SCAN+U is usually too narrow, so it needn't be nearer the real one than the gap without.", "r²SCAN+U can choose the wrong magnetic order, or give one to a crystal that really has none."], "structure": {"cell": {"a": 8.478}, "sites": [["Tl", "8c", 0.25, 0.25, 0.25], ["Cd", "4a", 0, 0, 0], ["Ni", "4b", 0.5, 0.5, 0.5], ["F", "24e", 0.2623, 0, 0]], "relaxed_in": "r²SCAN+U (U = 2.4 eV on Ni)", "before_relaxation": {"source": "a calculated one from the Alexandria database", "space_group": "Fm-3m", "cell": {"a": 8.614}, "sites": [["Tl", "8c", 0.25, 0.25, 0.25], ["Cd", "4a", 0, 0, 0], ["Ni", "4b", 0.5, 0.5, 0.5], ["F", "24e", 0.2627, 0, 0]]}}, "values": {"formation_energy_eV_per_atom": -2.233, "energy_above_hull_meV_per_atom": 0, "band_gap_eV": 3.88, "gap_is_direct": true, "least_direct_gap_eV": 3.88, "density_g_per_cm3": 7.56, "volume_Å3_per_atom": 15.23, "magnetic_order": "antiferromagnetic", "kind_of_order_is_decided_in_this_method": true, "net_moment_μB_per_formula_unit": 0.0, "formation_energy_with_spin_orbit_eV_per_atom": -2.192, "band_gap_with_spin_orbit_eV": 3.77, "dimensions_of_bonding": 3, "is_polar": false, "nearest_neighbours_Å": {"Ni–F": 2.02, "Cd–F": 2.22, "Tl–F": 3.0}, "neighbours": {"Tl": "12 F at 3.00 Å [TlF₁₂ cuboctahedron]", "Cd": "6 F at 2.22 Å [CdF₆ octahedron]", "Ni": "6 F at 2.02 Å [NiF₆ octahedron]", "F": "1 Ni at 2.02 Å, 1 Cd at 2.22 Å (Ni–F–Cd 180°) and 4 Tl at 3.00 Å"}, "shortest_distances_of_other_pairs_Å": {"Tl–Cd": 3.67, "Tl–Ni": 3.67}, "lowest_mixture_of_other_formulas": [{"formula": "Tl2NiF4", "space_group": "I4/mmm", "share_of_atoms": 0.7, "formation_energy_eV_per_atom": -2.107, "structure_is_from": "the Materials Project"}, {"formula": "CdF2", "space_group": "Fm-3m", "share_of_atoms": 0.3, "formation_energy_eV_per_atom": -2.509, "structure_is_from": "the Materials Project"}], "energy_above_that_mixture_meV_per_atom": -5}, "notes_on_the_results": {"notes": ["Through its 12 F, Tl shares faces with 6 Tl, 4 Cd and 4 Ni, and corners with 12 Tl. Through its 6 F, Cd shares faces with 8 Tl, and corners with 6 Ni. Through its 6 F, Ni shares faces with 8 Tl, and corners with 6 Cd.", "Occupations of the d shells' natural orbitals, out of 1 for each spin, with U = 2.4 eV on Ni: Ni, majority 1.00 × 3, 0.99 × 2 and minority 1.00 × 3, 0.10 × 2."]}, "run_times": {"relaxation_and_ground_state": ["The learned potential PET-OMat, first guess at the structure, which DFT may not use (10 atoms): 13 s on 4 vCPUs (AMD EPYC).", "Our DFT code, r²SCAN+U single point, 5 runs: from 5 s (10 atoms, 4×4×4 k-mesh, light settings) to 12 s (20 atoms, 32 k-points, spin-polarised, light settings) on 4 vCPUs (Intel Xeon), summing to 45 s.", "Our DFT code, r²SCAN+U relaxation (10 atoms, 4×4×4 k-mesh, spin-polarised, 5 steps): 14 s on 4 vCPUs (Intel Xeon).", "Our DFT code, r²SCAN+U relaxation, 3 runs (spin-polarised, 2 steps): from 8 s (10 atoms, 7×7×7 k-mesh) to 18 s (20 atoms, 216 k-points) on 16 vCPUs (Intel Xeon), summing to 36 s.", "Our DFT code, r²SCAN+U single point with band energies, 2 runs (20 atoms, 216 k-points, spin-polarised): 12 s (bands at 64 k-points) and 58 s (bands at 33 k-points) on 16 vCPUs.", "Our DFT code, r²SCAN+U single point with band energies (20 atoms, 36 k-points, bands at 8 k-points, spin-polarised): 18 s on 4 vCPUs (Intel Xeon).", "Our DFT code, r²SCAN+U+SOC single point with band energies, 2 runs (20 atoms, 36 k-points): 12 s (bands at 8 k-points) and 37 s (with a search for the band edges over many further k-points) on 16 vCPUs.", "Together these used 47 vCPU-minutes."]}}